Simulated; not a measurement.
{"formula": "YSc2In3Se6", "space_group": "C2/m", "property": "doping limits", "method": {"name": "r²SCAN+rVV10 supercells of the charged native defects, at one k-point, corrected for their size, and set against HSE06's band edges", "program": "VASP 6.6.1, with our DFT code for the band edges and the permittivity, and pydefect 0.10.1 for the correction", "known_error": "Where two crystals' limits differed by 0.75 eV or more, the one with the lower value had reached the higher measured carrier density in 26 of 26 p-type pairs, mostly against three oxides, and 36 of 47 n-type ones, and in wide gaps the limits can be too hopeful by 0.7 eV or more."}, "notes": ["The limits are from vacancies of Y, Sc, In and Se; interstitial Y, Sc, In and Se; the antisites Se on Y, Se on Sc, Se on In, Y on Se, Y on In, Sc on Se, Sc on In, In on Se, In on Y and In on Sc. Net charges are in brackets, with any spin. With its electrons paired, each is taken at its usual charges, or, if it has none, at growing charges of both signs, up to one that is too great for it, and beyond 4 only as far as its ions' full charges lead. Unpaired electrons are tried where one of those states has a level for them. A listed state needn't be the defect's stable one anywhere in the gap, and at a high charge may include carriers that the host traps beside it. The supercell has 48 atoms, and its images lie 11.2 Å apart. There, at one mean-value k-point, away from Γ, VASP relaxed 141 defect structures with PBEsol, and then, with r²SCAN+rVV10, each defect's best at each charge that it held. A relaxation stops, often at its first step in the second functional, once it is predicted to gain under 4 meV more in the first or 8 meV in the second, and that gain is counted. One that runs out of steps may have up to 50 meV left. The size correction (after Kumagai and Oba) uses a static permittivity of 30 to 54 by axis.", "A limit is the Fermi level at which the first of these native defects costs nothing, and says nothing of whether a dopant dissolves or is shallow."], "caution": "The crystal's structure or ground state is in some doubt; see the notes after the results.", "structure": {"cell": {"a": 6.879, "b": 11.895, "c": 7.959, "beta": 106.67}, "sites": [["Y", "2a", 0, 0, 0], ["Sc", "4g", 0, 0.3332, 0], ["In", "2d", 0, 0.5, 0.5], ["In", "4h", 0, 0.1625, 0.5], ["Se", "4i", 0.2799, 0, 0.7994], ["Se", "8j", 0.2414, 0.1733, 0.2053]], "relaxed_in": "r²SCAN+rVV10", "starting_structure": "a calculated one from the Alexandria database"}, "values": {"host_band_gap_eV": 0.73, "p_type_limit_above_valence_band_eV": -0.71, "n_type_limit_below_conduction_band_eV": 0.92, "growth_for_these_limits": "the only one that competing phases leave"}, "ground_state": {"method": "r²SCAN+rVV10", "program": "our DFT code", "energy_above_hull_meV_per_atom": 40, "magnetic_order": "none"}, "notes_on_the_results": {"notes": ["Aligned by the mean electrostatic potential, HSE06's valence-band top lies 0.09 eV below r²SCAN+rVV10's, and its conduction-band bottom 0.18 eV above r²SCAN+rVV10's, whose gap is 0.46 eV with the supercell's settings. The chemical potentials are bounded by the crystal's competing phases, calculated in our DFT code with r²SCAN+rVV10 at 0 K. Any lower form of its own formula is ignored. These energies put the crystal 40 meV per atom above its competing phases of other formulas, so it is taken as level with them, which narrows the chemical potentials' range or fixes them.", "p-type limit: −0.71 eV, counted from the valence-band top into the gap, and so inside the band. Only with the Fermi level there would Y on In (2+) cost nothing. This is with chemical potentials, counted from the elements at 0 K, of −3.52 eV for Y, −2.98 eV for Sc, 0.00 eV for In and −1.31 eV for Se, in equilibrium with elemental In, solid InSe from the Materials Project, solid Sc₂Se₃ from the Materials Project and solid Y₂Se₃ from the Materials Project.", "In that growth, with the Fermi level at the valence-band top, the formation energies, in the order in which the donors would pin it, are 1.41 eV for Y on In (2+), 2.77 eV for In on Se (3+), 2.89 eV for interstitial In (3+), 2.89 eV for interstitial Sc (3+), 2.02 eV for Sc on In (2+), 3.11 eV for interstitial Y (3+), 1.26 eV for interstitial In (+), 2.55 eV for the Se vacancy (2+), 2.57 eV for In on Se (2+, spin 1/2), 2.80 eV for interstitial Y (2+, spin 1/2), 7.33 eV for Y on Se (5+), 2.94 eV for interstitial Sc (2+, spin 1/2), 7.37 eV for Sc on Se (5+), 5.97 eV for Sc on Se (4+, spin 1/2), 6.19 eV for Y on Se (4+, spin 1/2), 5.71 eV for Sc on Se (3+), 5.83 eV for Y on Se (3+, spin 1), 2.14 eV for Sc on In (+, spin 1/2), 2.47 eV for In on Se (+, spin 1), 5.43 eV for Y on Se (2+, spin 1/2), 5.44 eV for Sc on Se (2+, spin 1/2), 5.06 eV for Se on Y (+), 5.30 eV for Se on Sc (+), 5.44 eV for Sc on Se (+, spin 1) and 6.09 eV for Y on Se (+). Where a defect costs more at a greater charge, by these energies it never takes that charge with the Fermi level in the gap. For a lower form of Y on Se (3+, spin 1) there is only a rough estimate from PBEsol, by which it would pin the Fermi level later. Y on In (2+) has 6 Se at 2.96 Å, where In had 6 Se at 3.18 to 3.24 Å and 1 In at 3.87 Å (of which 1 In is now 4.07 Å away).", "n-type limit: 0.92 eV, counted from the conduction-band bottom into the gap. With the Fermi level there, the In vacancy (−) costs nothing. This is in the same growth.", "In that growth, with the Fermi level at the conduction-band bottom, the formation energies, in the order in which the acceptors would pin it, are −0.92 eV for the In vacancy (−), −1.71 eV for the Sc vacancy (3−), −1.63 eV for the Y vacancy (3−), −0.71 eV for In on Y (2−), −0.65 eV for In on Sc (2−), −0.10 eV for In on Y (−, spin 1/2), −0.03 eV for In on Sc (−, spin 1/2), 0.26 eV for Se on Sc (3−), 0.60 eV for Se on Y (3−), 0.67 eV for In on Se (3−), 1.01 eV for the Se vacancy (3−, spin 1/2), 0.93 eV for interstitial Se (2−), 1.10 eV for In on Se (2−, spin 1/2), 1.22 eV for the Se vacancy (2−, spin 1), 2.63 eV for Se on Y (2−, spin 1/2), 4.81 eV for Sc on Se (3−), 1.74 eV for the Se vacancy (−, spin 3/2), 1.74 eV for In on Se (−), 1.89 eV for interstitial Se (−, spin 1/2), 5.13 eV for Sc on Se (2−, spin 1/2), 6.16 eV for Y on Se (2−, spin 1/2), 3.23 eV for Se on Sc (−), 3.30 eV for Se on Y (−), 5.36 eV for Sc on Se (−) and 6.42 eV for Y on Se (−, spin 1). For Se on Y (5−), Se on Sc (5−), a lower form of Y on Se (−, spin 1) and Y on Se (3−) there is only a rough estimate from PBEsol, by which each would pin the Fermi level later. Around the In vacancy (−), its 6 nearest Se (at first 3.18 to 3.24 Å away) move by under 0.05 Å on average, and its nearest In (at first 3.87 Å away) moves about 0.1 Å inwards.", "Interstitial In (2+), Se on Y (3+), Se on Y (2+), Se on Sc (3+), Se on Sc (2+), Se on In (3+), Se on In (+), Se on In (2+) and Se on Sc (2−) are left out, since each doesn't hold that charge here, and takes electrons from the valence band or from distant atoms. Whether a defect holds a charge was tested only in PBEsol or r²SCAN, so a state that is left out might be held with the Fermi level between r²SCAN's band edge and HSE06's. The p-type limit lies beyond r²SCAN's own band edge, so such a state could pin the Fermi level sooner. A hole or an electron in a wide orbital that is made of a band's own states is taken to move with that band's edge from r²SCAN to HSE06. The formation energies above include that change, which is 0.18 eV for interstitial Sc (2+, spin 1/2), 0.18 eV for Se on Sc (+), 0.18 eV for the Se vacancy (3−, spin 1/2), 0.36 eV for Y on Se (−, spin 1), 0.36 eV for Y on Se (2−, spin 1/2) and 0.18 eV for Sc on Se (2−, spin 1/2). Far inside a band, a charge state that wasn't calculated can form first. So may one that the defect doesn't hold at the band's edge. Such a limit can therefore be too hopeful, by up to about 1 eV.", "The remaining notes are on the crystal's structure and ground state.", "In r²SCAN+rVV10, a gap as narrow as this crystal's is often half the real one, or less."]}, "run_times": {"this_property": ["Our DFT code, r²SCAN single point (12 atoms, 30 k-points): 13 s on 4 vCPUs (AMD EPYC).", "Our DFT code, r²SCAN single point (12 atoms, 160 k-points): 11 s on 16 vCPUs (AMD EPYC).", "Our DFT code, r²SCAN single point with band energies, 2 runs (12 atoms, 84 k-points): 10 s (bands at 36 k-points) and 17 s (bands at 135 k-points) on 16 vCPUs (AMD EPYC).", "Our DFT code, HSE06 single point with band energies (12 atoms, 48 k-points, bands at 4 k-points): 3.6 min on 16 vCPUs (AMD EPYC).", "Our DFT code, r²SCAN single point with band energies (12 atoms, 63 k-points, bands at 4 k-points): 14 s on 4 vCPUs (AMD EPYC).", "Our DFT code, r²SCAN DFPT Γ-point phonons, permittivity and Born charges with their ground state (12 atoms, 84 k-points, 525-point k-mesh for the density and further k-points of its own for the field's response): 5.2 min on 16 vCPUs (AMD EPYC).", "pydefect, finite-size charge corrections, 200 runs: 2 to 3 s each on 4 vCPUs, summing to 7.6 min.", "Its runs, timed or not, include those on the perfect crystal, and any on an element, but not those behind its hull of competing phases."]}}